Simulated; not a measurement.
{"formula": "SrAl(PO4)2", "space_group": "P-3m1", "property": "magnetic ground state among collinear orders", "method": {"name": "r²SCAN", "program": "dft", "known_error": "On oxides and halides that come out as metals without a U in our tests, it told rightly whether a magnet has a net moment or is an antiferromagnet in 25 of 44, and gave moments to 32 of 38 that have no magnetic order. Its competing phases and elements may have used any of our builds. Put on one zero, their energies agreed within 0.13 meV per atom in nine of ten, but about one magnetic run in fifty ended in another state."}, "notes": ["The moments are spins alone, and a site's is that within a sphere whose radius is about 0.4 of its atom's shortest bond.", "A label such as O1 counts that element's sites, in the structure's order.", "r²SCAN can give a metal moments that are too large, or that the real one lacks, and can choose the wrong order."], "caution": "Some of these results are doubtful; see the notes after them.", "structure": {"cell": {"a": 5.052, "c": 6.795}, "sites": [["Sr", "1a", 0, 0, 0], ["Al", "1b", 0, 0, 0.5], ["P", "2d", "1/3", "2/3", 0.2614], ["O", "2d", "1/3", "2/3", 0.0359], ["O", "6i", 0.1677, 0.8323, 0.3314]], "relaxed_in": "r²SCAN", "starting_structure": "a calculated one from the Alexandria database"}, "values": {"magnetic_order": "ferromagnetic", "kind_of_order_is_decided_in_this_method": false, "net_moment_μB_per_formula_unit": 0.99, "magnetisation_T": 0.077, "site_moments_μB": {"O1": 0.16, "O2": 0.08}, "spin_polarisation_at_fermi_level_percent": -86, "list_of_orders": [{"order": "parallel spins", "energy_meV_per_magnetic_atom": 0}, {"order": "no moments", "energy_meV_per_magnetic_atom": 5.5}]}, "ground_state": {"method": "r²SCAN", "program": "dft", "energy_above_hull_meV_per_atom": 95}, "notes_on_the_results": {"notes": ["By their coarse meshes of k-points, the list's energies can be several meV off.", "The polarisation is averaged over about 0.1 eV, and is negative since it favours the minority spin.", "In a separate calculation of its elastic constants at 0 K, a strain lowered the structure's energy, so it came out mechanically unstable. These values are for it undistorted.", "The magnetic order is undecided, since a rougher run with opposed spins, which are slight within the atomic spheres, ended near or below parallel spins and wasn't followed up. The values are for the lowest of the other states.", "No state is clearly lower than this one, of those found from nine collinear starts. The list's distances and energies, per O, are from rougher runs with fewer k-points, on the structure relaxed from parallel spins. With the two compared states relaxed and with the full k-points, the best other state lies 4.7 meV per O higher. One rougher run, whose opposed spins are slight within the atomic spheres, ended 4.0 meV per O above parallel spins, and isn't counted among the other states. So parallel spins may lead by less or not at all.", "The ground state's Fermi level lies about 0.3 eV below a gap of about 6.4 eV, with 1 hole between them for every 12 atoms. The majority spin has a gap of 6.69 eV, with the Fermi level within 0.05 eV of its lower edge. The crystal's carriers and moments are those of holes in its anions' p bands. A functional without exact exchange spreads such holes too far, and so can a hybrid on the same symmetric structure. A real crystal would probably trap them, on single anions or in bonds between two, and not be a magnetic metal."]}}